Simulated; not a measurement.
{"material": "amorphous Ta₅₂Ba₁₉Ti₁₇Nb₁₂ oxide", "nominal_atomic_percent": {"Ba": 6.07, "Nb": 3.83, "O": 68.05, "Ta": 16.61, "Ti": 5.43}, "how_its_cells_were_made": "The learned potential PET-MAD-S 1.6 cooled 6 melts of about 98 atoms (starting temperature 3800 to 4300 K) at 83 to 95 K/ps, with its pressure corrected to DFT's, to 45% of their starting temperature, and then to 300 K in a few ps. VASP, in r²SCAN+rVV10 without spin, then relaxed each glass's atoms and volume at 0 K. Springs kept the hot anions from pairing. So fast a quench leaves more disorder than a real glass has, and the composition may really crystallise or unmix.", "cell": "Number 6 of 6. One cell's values scatter about the glass's.", "atoms_in_the_cell": {"Ba": 6, "Nb": 4, "O": 66, "Ta": 16, "Ti": 5}, "structure": {"method": "A learned potential's quench, last relaxed in r²SCAN+rVV10 by our DFT code.", "cubic_cell_side_angstrom": 11.312, "positions_angstrom": {"Ba": [[0.85, 7.43, 6.01], [7.35, 6.4, 0.55], [5.41, 8.9, 8.13], [9.77, 10.02, 11.01], [10.53, 0.84, 4.26], [0.74, 6.79, 10.36]], "Nb": [[9.38, 2.79, 10.64], [6.71, 2.48, 2.51], [7.81, 10.3, 2.62], [10.43, 4.02, 7.26]], "O": [[1.1, 0.03, 7.57], [10.37, 3.28, 3.44], [7.74, 1.0, 2.99], [7.21, 10.67, 6.99], [0.59, 3.41, 1.05], [2.37, 9.24, 7.2], [4.17, 5.5, 8.64], [7.35, 10.71, 0.83], [9.65, 4.52, 5.62], [7.94, 1.7, 10.09], [3.15, 8.85, 9.72], [8.55, 7.92, 6.63], [2.76, 4.32, 2.59], [0.76, 5.66, 4.17], [7.42, 10.49, 9.66], [4.89, 5.02, 0.64], [9.75, 0.23, 8.52], [1.02, 8.72, 3.01], [6.8, 4.74, 6.4], [9.03, 4.4, 11.22], [10.07, 5.56, 2.57], [0.53, 9.38, 9.7], [3.33, 0.51, 3.43], [3.18, 1.53, 6.57], [3.52, 9.06, 3.78], [9.58, 10.31, 2.43], [5.21, 3.14, 7.29], [1.5, 2.64, 3.75], [5.91, 1.06, 8.8], [9.13, 5.04, 8.35], [8.83, 7.64, 9.98], [5.01, 2.83, 3.29], [4.92, 10.74, 10.85], [4.52, 10.42, 6.02], [10.75, 7.27, 8.06], [6.83, 6.7, 8.27], [6.01, 1.26, 5.43], [0.6, 4.92, 7.35], [6.17, 8.23, 5.12], [2.82, 1.95, 1.12], [5.34, 8.84, 1.62], [11.0, 2.17, 6.83], [7.69, 4.06, 2.21], [2.64, 5.08, 11.0], [1.51, 10.75, 4.88], [10.45, 7.84, 1.03], [6.17, 4.28, 9.73], [0.97, 1.01, 10.14], [6.18, 1.85, 0.85], [5.53, 7.88, 10.52], [5.86, 10.39, 3.56], [3.46, 11.27, 8.51], [7.66, 3.11, 4.44], [4.53, 6.6, 2.89], [3.58, 2.78, 9.61], [0.85, 0.29, 2.03], [7.97, 6.16, 4.23], [10.03, 7.86, 4.14], [8.13, 10.05, 4.7], [7.44, 8.35, 2.85], [1.19, 6.05, 1.74], [8.08, 2.2, 7.27], [10.59, 2.94, 9.17], [2.89, 10.07, 1.19], [3.07, 7.5, 0.72], [10.21, 1.54, 0.51]], "Ta": [[0.91, 1.6, 0.64], [8.96, 6.95, 8.3], [3.19, 2.29, 2.91], [0.67, 4.3, 2.91], [6.8, 2.86, 6.12], [11.16, 7.27, 2.58], [4.26, 8.91, 0.02], [3.37, 5.81, 1.5], [2.69, 10.99, 6.3], [4.2, 1.68, 8.24], [7.83, 0.44, 8.35], [8.21, 8.04, 4.79], [5.2, 8.35, 3.41], [2.22, 10.25, 2.85], [8.9, 4.57, 3.79], [5.93, 5.09, 8.12]], "Ti": [[6.4, 0.37, 10.92], [1.96, 9.96, 8.92], [6.2, 10.77, 5.3], [4.13, 4.47, 10.26], [11.29, 1.19, 8.37]]}}, "density": {"method": "The volume that VASP's r²SCAN+rVV10 gave after the learned potential's quench.", "known_error": "It was 4% from the measured density (root mean square) in 45 oxide glasses and dense films.", "g_per_cm3": 6.18}, "thermal_conductivity": {"method": "Calculated by the harmonic theory of Allen and Feldman, in r²SCAN+rVV10 without spin, by our plane-wave PAW DFT code. That relaxed the cell's atoms again at its volume, to 0.003 eV/Å, and found its force constants by perturbation theory, at 500 eV and Γ. They were interpolated to 4×4×4 wavevectors, with the long-ranged forces of the Born charges. A mode's diffusivity sums its couplings to the others by the heat flux, and we gave that sum's delta function a Gaussian's standard deviation of 1.1 meV, which is four spacings of the lower half of the modes. The modes have Bose–Einstein statistics, and the structure is frozen at every temperature. Anharmonicity, the long free paths of sound waves, any electrons' heat and a film's interfaces are left out.", "known_error": "It usually reads low, and it failed its check on films. For about 55 bulk oxide glasses at room temperature, it gave a median 0.8 of the measured value, and 0.65 to 1.1 for eight in ten. About a quarter of those were measured as diffusivities, which we multiplied by our own heat capacities. For 19 oxide and nitride films the median was 0.8 too, but that range was 0.5 to 1.6, and it predicted the changes between one laboratory's films no better than assuming none. In–Zn and In–Ga–Zn oxides read 0.45 to 0.75, and no oxide of Hf or Zr could be checked. Other temperatures are nearly unchecked, and the cold values can be much lower still, as Si₃N₄'s was at 100 K.", "at_300_k_w_per_m_k": 0.598, "along_x_y_and_z_at_300_k_w_per_m_k": [0.583, 0.609, 0.603], "by_temperature_w_per_m_k": {"100 K": 0.331, "150 K": 0.432, "200 K": 0.505, "250 K": 0.558, "300 K": 0.598, "400 K": 0.651, "500 K": 0.682, "600 K": 0.701}}, "dielectric_response": {"method": "Perturbation theory in r²SCAN+rVV10 by our DFT code, on a shifted 2×2×2 mesh, with the ions' part from the harmonic modes at Γ. One soft mode can dominate that part in a cell.", "known_error": "These weren't themselves checked against measurements. In 356 oxide cells both constants were a median 2% above those of a method in VASP, whose static constant erred by about 25% against measured oxides. That one was 1.6 to 1.8 times too high for five of nine films with much La or Zr, and only 0.4 to 0.6 of the four highest measured constants, those of Nb₂O₅, SrTa₂O₆, LaLuO₃ and a bismuth borate.", "electronic_dielectric_constant": 4.02, "static_dielectric_constant": 21.0, "mean_born_charges_e": {"Ba": 2.93, "Nb": 5.02, "O": -2.37, "Ta": 5.93, "Ti": 4.82}}, "run_times": ["r²SCAN+rVV10 relaxation, perturbation theory with a field and Allen–Feldman sums in our DFT code (97 atoms): 541 s on 16 vCPUs (AMD EPYC)."]}